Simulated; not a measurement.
{"formula": "Ba2Ag2TeSe2", "space_group": "C2/m", "property": "band gap under pressure", "method": {"name": "r²SCAN+rVV10, from cells of slightly less and more volume with the shape and atoms relaxed, at 0 K", "program": "dft", "known_error": "In our tests of r²SCAN on nine mostly stiff crystals without moments, the gap's dE/d ln V was on average 1.0 eV from the measured one and its dE/dP 7 meV per GPa, though a soft crystal's error per GPa can be many times that."}, "notes": ["The slopes leave out spin–orbit coupling, which can change them.", "The remaining notes are on the crystal's structure and ground state.", "r²SCAN+rVV10 puts Cu's and Ag's filled d levels too high, so such a compound's gap is typically 0.6 to 1.1 eV too narrow, and can close.", "With spin–orbit coupling a gap in r²SCAN+rVV10 is usually too narrow, so it needn't be nearer the real one than the gap without."], "values": {"gap_slope_with_pressure_meV_per_GPa": 35.3, "gap_slope_with_log_volume_eV": -1.39, "least_direct_gap_slope_with_log_volume_eV": -1.39, "hydrostatic_bulk_modulus_GPa": 39.4}, "structure": {"cell": {"a": 15.677, "b": 4.638, "c": 6.456, "beta": 109.03}, "sites": [["Ag", "4i", 0.0894, 0, 0.6792], ["Ba", "4i", 0.3338, 0, 0.8123], ["Te", "2a", 0, 0, 0], ["Se", "4i", 0.3255, 0, 0.3102]], "relaxed_in": "r²SCAN+rVV10", "starting_structure": "a calculated one from the Alexandria database"}, "ground_state": {"method": "r²SCAN+rVV10", "program": "dft", "energy_above_hull_meV_per_atom": 108, "band_gap_eV": 1.25, "band_gap_with_spin_orbit_eV": 1.15, "magnetic_order": "none"}, "notes_on_the_results": {"notes": ["With 2% less and more volume (steps of 0.02 in ln V), and the shape and atoms relaxed, the pressure changes by +0.84 and −0.74 GPa, which is a bulk modulus of 39.4 GPa. Each 1% of volume changes a by 0.33%, b by 0.23% and c by 0.37%, and the angles too.", "The r²SCAN+rVV10 gap changes by +31 meV when squeezed and by −25 meV when stretched, so dE/d ln V is −1.39 eV and dE/dP is 35.3 meV per GPa.", "The gap stays direct, so the least direct gap has nearly the same slope."]}, "run_times": {"this_property": ["r²SCAN+rVV10 relaxation in a fixed cell, 7 runs (7 atoms, 200 k-points): from 11 s (3 steps) to 17 s (4 steps) on 16 vCPUs (AMD EPYC), summing to 97 s.", "r²SCAN+rVV10 single point with band energies, 3 runs (7 atoms, 48 k-points, bands at 51 k-points): 16 s each on 4 vCPUs (AMD EPYC), summing to 48 s.", "Together these used 29 vCPU-minutes."]}}